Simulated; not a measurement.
{"formula": "CeRhSi3", "space_group": "I4mm", "property": "surface energy and work function", "of": {"face": "(0 0 1)", "terminations": ["Ce, with Si at 0.83 Å beneath it as cut", "Rh, with 2 Si at 1.06 Å beneath it as cut"]}, "method": {"name": "r²SCAN on a slab", "program": "dft", "known_error": "In our r²SCAN tests on four faces of Fe and Ni, work functions were 0.25 to 1.0 eV too low, and Fe's mean surface energy matched measurement; other magnets' are untested."}, "notes": ["The slab was started in the crystal's magnetic order, and no other was tried at the face.", "Its f electrons can settle in other orbitals than the crystal's, which isn't checked directly. In our tests that moved a metal's surface energy by about 0.1 J/m², and made an oxide's far too high.", "The surface stress is rough: in our test on one face of a metal, it went from 0.8 to 1.9 N/m with the mesh and the thickness.", "The moments are sizes, for each element's outermost atoms, however deep those lie. Each is within a sphere whose radius is about 0.4 of its atom's shortest bond, so a change in that bond at the face changes the value by that alone.", "The cut breaks 22.4 Ce–Rh (3.36 Å), 22.4 Ce–Si (3.35 Å) and 5.6 Rh–Si (2.37 Å) bonds per nm², for the two new faces together.", "The slab's two sides differ, so its energy and stress are their means, and any pair of numbers is in the order of the terminations.", "The slab is bare and stoichiometric. A learned potential (PET-OMat) chose its cut and starting positions, from which r²SCAN relaxed it, with its middle held. A reconstruction may have been missed, and no other thickness was tried.", "The remaining notes are on the crystal's structure and ground state.", "r²SCAN leaves the 4f electron of trivalent Ce at the Fermi level, which can make an insulator a metal. A partly filled 4f shell has several states in r²SCAN, and a calculation can end in one that is up to 0.1 eV per atom above the lowest.", "r²SCAN can give a metal moments that are too large, or that the real one lacks, and can choose the wrong order."], "caution": "Some of these results are doubtful; see the notes after them.", "structure": {"cell": {"a": 4.223, "c": 9.807}, "sites": [["Ce", "2a", 0, 0, 0], ["Rh", "2a", 0, 0, 0.3429], ["Si", "2a", 0, 0, 0.5841], ["Si", "4b", 0, 0.5, 0.2346]], "relaxed_in": "r²SCAN", "starting_structure": "a calculated one from the Materials Project", "slab": {"atoms": 30, "thickness_A": 14.7, "surface_cell": {"a": 4.22, "b": 8.45, "gamma": 90.0}}}, "values": {"mean_surface_energy_J_per_m2": 1.7, "work_function_eV": [2.53, 4.4], "mean_tensile_surface_stress_averaged_over_directions_N_per_m": 0.8, "outer_atoms_move_out_from_slab_middle_A": [{"Ce": -0.14}, {"Rh": -0.08}], "moment_within_spheres_of_topmost_atoms_μB": [{"Ce": 0.99}, {"Ce": 0.83}], "their_moment_within_spheres_in_the_crystal_μB": [{"Ce": 0.82}, {"Ce": 0.82}]}, "ground_state": {"method": "r²SCAN", "program": "dft", "energy_above_hull_meV_per_atom": 0, "magnetic_order": "antiferromagnetic"}, "notes_on_the_results": {"notes": ["Those differ slightly, which adds to the error of any difference between the runs, and can by itself fail a check."]}, "run_times": {"this_property": ["The learned potential PET-OMat, first guess at the structure, which DFT may not use (10 atoms): 11 s on 4 vCPUs (AMD EPYC).", "The learned potential PET-OMat, screening and relaxations of candidate slabs, 3 runs (at most 96 atoms): from 54 s (1 face) to 2.3 min (12 faces) on 16 vCPUs, summing to 4.3 min.", "r²SCAN relaxation in a fixed cell, with its SCF unconverged, 2 runs (spin-polarised, cell with vacuum): 13 min (20 atoms, 81 k-points) and 17 min (50 atoms, 20 k-points) on 16 vCPUs (Intel Xeon).", "r²SCAN relaxation in a fixed cell (50 atoms, 20 k-points, spin-polarised, cell with vacuum, 5 steps): 3.2 h on 16 vCPUs (AMD EPYC).", "r²SCAN relaxation in a fixed cell (20 atoms, 81 k-points, spin-polarised, cell with vacuum, 5 steps): 22 min on 32 vCPUs (Intel Xeon).", "r²SCAN single point, 5 runs (spin-polarised): from 72 s (10 atoms, 1,274 k-points) to 12 min (40 atoms, 70 k-points, cell with vacuum) on 16 vCPUs, summing to 24 min.", "r²SCAN single point, 2 runs (spin-polarised): 7 s (10 atoms, 1,302 k-points) and 10 s (20 atoms, 630 k-points) on one H100 GPU.", "r²SCAN relaxation in a fixed cell, 2 runs (spin-polarised, cell with vacuum): 60 s (30 atoms, 45 k-points, 5 steps) and 8.8 min (40 atoms, 35 k-points, 7 steps) on 16 vCPUs (Intel Xeon).", "r²SCAN single point (20 atoms, 169 k-points, spin-polarised, cell with vacuum): 60 min on 16 vCPUs (Intel Xeon).", "Together these used 97 vCPU-hours and 17 s of an H100.", "These runs were for 4 cuts of its faces together."]}}